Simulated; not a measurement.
{"formula": "GdCuAs2", "space_group": "P4/nmm", "property": "Mössbauer parameters", "of": {"nucleus": "155Gd"}, "method": {"name": "r²SCAN", "program": "dft", "known_error": "In our tests its isomer shifts missed 17 measured ones by 0.02 mm/s on average, of a range of 0.7."}, "notes": ["The parameters are for atoms at rest. Velocities are for the γ ray of 86.5 keV. The coupling is eQVzz, for the ground level's tabulated quadrupole moment Q of +1270 mb (Stone, IAEA, INDC(NDS)-0833, 2021).", "The isomer shift is against a source in SmPd₃, from the density at the nucleus by a straight line that is fitted to the measured shifts of 17 sites. Thirteen of those sites are in closely related silicides, and none is in an oxide. In our tests on three metals, Vzz was 0.4 to 1.6 times the measured one.", "Spin–orbit coupling is left out, which can move the gradients at and beside Gd. In our tests it moved some heavy elements' by next to nothing, and Bi's in Bi₂Se₃ by over half.", "The gradients are those of the magnetic state, whose order, uneven filling of the orbitals or slight distortion can give a site a gradient or an asymmetry that the structure's symmetry forbids.", "The remaining notes are on the crystal's structure and ground state.", "r²SCAN can choose the wrong magnetic order in a metal."], "structure": {"origin_choice": 2, "cell": {"a": 3.904, "c": 9.984}, "sites": [["Gd", "2c", 0.25, 0.25, 0.2632], ["Cu", "2a", 0.75, 0.25, 0], ["As", "2b", 0.75, 0.25, 0.5], ["As", "2c", 0.25, 0.25, 0.8455]], "relaxed_in": "r²SCAN", "starting_structure": "a calculated one from the Materials Project"}, "values": {"sites": {"Gd": {"isomer_shift_mm_per_s": 0.61, "quadrupole_coupling_mm_per_s": 0.97, "Vzz_1e21_V_per_m2": 2.21, "asymmetry": 0, "Vzz_axis": "along c"}}}, "ground_state": {"method": "r²SCAN", "program": "dft", "energy_above_hull_meV_per_atom": 0, "magnetic_order": "antiferromagnetic"}, "notes_on_the_results": {"notes": ["No hyperfine field is given, since in our tests at Eu and Gd its contact part was 3 to 8 times the whole measured field."]}, "run_times": {"this_property": ["r²SCAN single point with electric field gradients, 2 runs (16 atoms, spin-polarised): 34 s (324 k-points) and 57 s (676 k-points) on 16 vCPUs (AMD EPYC)."]}}